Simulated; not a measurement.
{"formula": "CoNi3As2", "space_group": "Ibam", "property": "altermagnetism and spin splitting", "method": {"name": "r²SCAN", "program": "dft", "known_error": "Its classing of a given order agreed with a second analysis for all 137 antiferromagnets in our tests, so it is as sure as the calculated order and structure."}, "notes": ["The remaining notes are on the crystal's structure and ground state.", "r²SCAN puts the magnetic metals Cr, Fe and Co too low in energy beside many of their compounds, so one that has been made can seem unstable, most of all where that element is among its competing phases."], "caution": "The crystal's structure or ground state is in some doubt; see the notes after the results.", "values": {"is_altermagnet": false, "largest_spin_moment_within_a_sphere_μB": 0.25}, "structure": {"cell": {"a": 5.049, "b": 11.465, "c": 5.084}, "sites": [["Co", "4a", 0, 0, 0.25], ["Ni", "4b", 0.5, 0, 0.25], ["Ni", "8j", 0.245, 0.3303, 0], ["As", "8j", 0.2414, 0.1316, 0]], "relaxed_in": "r²SCAN", "starting_structure": "a calculated one from the Alexandria database"}, "ground_state": {"method": "r²SCAN", "program": "dft", "energy_above_hull_meV_per_atom": 71, "magnetic_order": "antiferromagnetic", "kind_of_order_is_decided_in_this_method": false}, "notes_on_the_results": {"notes": ["In the calculated order, spins are opposed in all of the Co–Co pairs at 2.54 Å. The real crystal's pattern can be another.", "It isn't an altermagnet, since an inversion takes one spin's atoms to the other's, which makes the two spins' bands the same at every k-point. None of the orders that were searched is one.", "The remaining notes are on the crystal's structure and ground state.", "The magnetic order is undecided, since the lowest states are too close to rank with confidence. DFT often gives a metal weak moments that the real one lacks, so this one's may not be real."]}}